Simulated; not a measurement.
{"formula": "MgSiP2", "space_group": "I-42d", "property": "an insulator's quasiparticle gap, as photoemission measures it", "method": {"name": "G₀W₀, starting from the crystal as relaxed in r²SCAN", "program": "dft", "settings": {"start": "r²SCAN"}, "as_run": ["G₀W₀ from r²SCAN, by the DFT code, on the structure that r²SCAN relaxed in the DFT code, with the screening's full dependence on frequency and without spin–orbit coupling or phonons."], "by_quantity": ["band gap, least direct gap: G₀W₀ from r²SCAN"], "in_general": "One step of many-body perturbation theory corrects a starting functional's band edges for screened exchange and correlation. Excitons, phonons and spin–orbit coupling, which usually lower absorption edges, are left out. Started from r²SCAN it averaged 0.1 eV above 24 simple solids' measured gaps, and started from HSE06 0.3, scattering by 0.2. From r²SCAN, shallow filled d levels left gaps too narrow, by 1.4 eV in CuCl and 0.5 in ZnO, probably partly because our basis is incomplete. The DFT code calculates the quasiparticle levels. Our own scripts extrapolate them in plane waves and k-points, interpolate the corrections onto the crystal's denser bands, and for heavy atoms may estimate spin–orbit coupling from its effect in r²SCAN."}, "notes": ["G₀W₀ from r²SCAN, by the DFT code, on the structure that r²SCAN relaxed in the DFT code, with the screening's full dependence on frequency and without spin–orbit coupling or phonons."], "structure": {"cell": {"a": 5.721, "c": 10.195}, "sites": [["Mg", "4a", 0, 0, 0], ["Si", "4b", 0, 0, 0.5], ["P", "8d", 0.2927, 0.25, 0.125]], "relaxed_in": "r²SCAN", "starting_structure": "a calculated one from the Open Quantum Materials Database"}, "values": {"band_gap_by_G₀W₀_from_r²SCAN_in_eV": 2.34, "least_direct_gap_by_G₀W₀_from_r²SCAN_in_eV": 2.34, "excess_of_the_least_direct_gap_over_the_band_gap_by_G₀W₀_from_r²SCAN_in_eV": 0}, "notes_on_the_results": {"notes": ["Band gap by G₀W₀: 2.34 eV, direct, at Γ.", "In r²SCAN, G₀W₀'s two edge states lie 1.62 eV apart. With bare exact exchange in place of r²SCAN's exchange and correlation they would lie 7.0 eV apart, so screening takes back 4.7 eV. The quasiparticles' weights Z are 0.76 at the top and 0.80 at the bottom.", "Convergence: 32 k-points, with the screening and the empty bands cut off at 100 eV, give an unconverged 2.10 eV. Extrapolating the mesh, from 16 and 32 points, changes that by +0.06 eV. Extrapolating the basis, by runs with harder PAW files and cutoffs of up to 260 eV on a coarser mesh, and by a remainder that is fitted to higher cutoffs in small cells, changes it by +0.18 eV. The numerical error is about ±0.08 eV, mostly from the k-mesh."], "on_the_method": {"caveats": ["The numerical error is about ±0.08 eV, mostly from the k-mesh."], "uncertainty_of_the_calculation": {"band gap": "0.08 eV"}}}, "run_times": {"this_calculation": ["G₀W₀@r²SCAN quasiparticle energies with their ground state, 6 runs (8 atoms): from 19 s (4 k-points, 403 bands, 100 eV screening cutoff) to 6.6 min (4 k-points, 1,612 bands, 260 eV screening cutoff) on 4 vCPUs (Intel Xeon), summing to 12 min.", "r²SCAN single point with band energies (8 atoms, 75 k-points, bands at 6 k-points): 7 s on 4 vCPUs (Intel Xeon).", "Together these used 49 vCPU-minutes."]}}